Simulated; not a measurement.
{"series": "Permittivity and gap: perovskite SrTiO₃ with n times 1 Pb for Sr, with its cations in a quasi-random order, stress-free", "what_changes": "the share", "about": "These values are gathered from the members' own records, and the series may have further members that aren't given here. A pair of members is compared in the methods that have both. The methods disagree on it if two put it in opposite orders, each by more than any stated margin, and it's otherwise too close to tell if one is within that margin. Signs are counted likewise. A percentage is null where the mean size is within the margin. Agreement between methods doesn't show that they're right.", "quantities": [{"quantity": "1000 over the mean static permittivity", "methods_and_checks": [{"for": ["n = 0"], "about": "DFT in VASP at 0 K, in small ordered cells, from structures that the learned potential PET-MAD proposed. Each functional has its own relaxations. A ferroelectric cell's permittivity is that of one frozen domain. So a dopant or strain that makes it more polar can lower it here, and yet raise it at room temperature, by bringing the Curie point nearer. No such permittivity has a check against measurements. Of the checks against measurements that bear on such cells, r²SCAN+rVV10 passed 2 and missed 2, as the members' records say. Undoped SrTiO₃ is slightly ferroelectric here in r²SCAN+rVV10 and PBEsol, but not in the LDA, so a change that undoes this can raise its permittivity. The real crystal isn't polar even when cold, because of its ions' quantum motion, which is left out here."}, {"for": ["n = 1 in 8 formula units, Sr₇PbTi₈O₂₄", "n = 2 in 8 formula units, Sr₆Pb₂Ti₈O₂₄", "n = 4 in 8 formula units, Sr₄Pb₄Ti₈O₂₄", "n = 6 in 8 formula units, Sr₂Pb₆Ti₈O₂₄"], "about": "DFT in VASP at 0 K, in small ordered cells, from structures that the learned potential PET-MAD proposed. Each functional has its own relaxations. A ferroelectric cell's permittivity is that of one frozen domain. So a dopant or strain that makes it more polar can lower it here, and yet raise it at room temperature, by bringing the Curie point nearer. No such permittivity has a check against measurements. Of the checks against measurements that bear on such cells, r²SCAN+rVV10 passed 2 and missed 3, as the members' records say. It missed the check of changes with doping and alloying. A doped cell is one arrangement in one shape of cell, either of which can decide the sign of a change. Undoped SrTiO₃ is slightly ferroelectric here in r²SCAN+rVV10 and PBEsol, but not in the LDA, so a change that undoes this can raise its permittivity. The real crystal isn't polar even when cold, because of its ions' quantum motion, which is left out here."}], "members": [{"member": "n = 0", "note": "By formal charges, its ions' shifts give a polarisation in µC/cm² of 8.6 in r²SCAN+rVV10, 13.5 in PBEsol and 0 in the LDA. Its own record lists a doubt.", "PBEsol": 3.1}, {"member": "n = 1 in 8 formula units, Sr₇PbTi₈O₂₄", "note": "By formal charges, its ions' shifts give a polarisation in µC/cm² of 14.7 in r²SCAN+rVV10, 17.8 in PBEsol and 11.1 in the LDA. Its own record lists a doubt.", "r²SCAN+rVV10": 4.1, "PBEsol": 5.6, "LDA": 3.2}, {"member": "n = 2 in 8 formula units, Sr₆Pb₂Ti₈O₂₄", "note": "As the cell repeats, its added Pb atoms form endless rows of sites under 4 Å apart. By formal charges, its ions' shifts give a polarisation in µC/cm² of 20.1 in r²SCAN+rVV10, 21.7 in PBEsol and 15.7 in the LDA. Its own record lists a doubt.", "LDA": 2.4}, {"member": "n = 4 in 8 formula units, Sr₄Pb₄Ti₈O₂₄", "note": "As the cell repeats, its added Pb atoms form an endless network of sites under 4 Å apart. By formal charges, its ions' shifts give a polarisation in µC/cm² of 35.9 in r²SCAN+rVV10, 37.5 in PBEsol and 30.8 in the LDA. Its own record lists a doubt.", "r²SCAN+rVV10": 7.4, "PBEsol": 7.2, "LDA": 5.1}, {"member": "n = 6 in 8 formula units, Sr₂Pb₆Ti₈O₂₄", "note": "As the cell repeats, its remaining Sr atoms form endless rows of sites under 4 Å apart. By formal charges, its ions' shifts give a polarisation in µC/cm² of 47.3 in r²SCAN+rVV10, 48.8 in PBEsol and 40.6 in the LDA. Its own record lists a doubt.", "r²SCAN+rVV10": 8.8, "PBEsol": 9.0, "LDA": 5.1}]}, {"quantity": "the permittivity between fields of ±1 MV/cm along the most polarisable axis", "methods_and_checks": [{"for": ["n = 0"], "about": "DFT in VASP at 0 K, in small ordered cells, from structures that the learned potential PET-MAD proposed. Each functional has its own relaxations. Of the checks against measurements that bear on such cells, r²SCAN+rVV10 passed none and missed 1, as the members' records say."}, {"for": ["n = 1 in 8 formula units, Sr₇PbTi₈O₂₄", "n = 2 in 8 formula units, Sr₆Pb₂Ti₈O₂₄", "n = 4 in 8 formula units, Sr₄Pb₄Ti₈O₂₄", "n = 6 in 8 formula units, Sr₂Pb₆Ti₈O₂₄"], "about": "DFT in VASP at 0 K, in small ordered cells, from structures that the learned potential PET-MAD proposed. Each functional has its own relaxations. Of the checks against measurements that bear on such cells, r²SCAN+rVV10 passed none and missed 1, as the members' records say. A doped cell is one arrangement in one shape of cell, either of which can decide the sign of a change."}], "members": [{"member": "n = 0", "note": "The field switches it in r²SCAN+rVV10 and PBEsol. Its own record lists a doubt.", "r²SCAN+rVV10": 239.0, "PBEsol": 267.0, "LDA": 195.0}, {"member": "n = 1 in 8 formula units, Sr₇PbTi₈O₂₄", "note": "The field switches it in every functional. Its own record lists a doubt.", "r²SCAN+rVV10": 284.0, "PBEsol": 294.0, "LDA": 255.0}, {"member": "n = 2 in 8 formula units, Sr₆Pb₂Ti₈O₂₄", "note": "As the cell repeats, its added Pb atoms form endless rows of sites under 4 Å apart. Its own record lists a doubt.", "r²SCAN+rVV10": 266.0, "PBEsol": 262.0, "LDA": 255.0}, {"member": "n = 4 in 8 formula units, Sr₄Pb₄Ti₈O₂₄", "note": "As the cell repeats, its added Pb atoms form an endless network of sites under 4 Å apart. Its own record lists a doubt.", "r²SCAN+rVV10": 165.0, "PBEsol": 169.0, "LDA": 247.0}, {"member": "n = 6 in 8 formula units, Sr₂Pb₆Ti₈O₂₄", "note": "As the cell repeats, its remaining Sr atoms form endless rows of sites under 4 Å apart. Its own record lists a doubt.", "r²SCAN+rVV10": 148.0, "PBEsol": 145.0, "LDA": 233.0}], "agreement": {"margin": 7.6, "all methods": {"on_each_member's_sign": {"agree": 5, "disagree": 0}, "on_each_pair's_order": {"agree": 6, "disagree": 2, "too_close_to_tell": 2}}, "PBEsol against r²SCAN+rVV10": {"on_each_member's_sign": {"agree": 5, "disagree": 0}, "on_each_pair's_order": {"agree": 9, "disagree": 0, "too_close_to_tell": 1}, "mean_difference": 7.0, "mean_absolute_difference_as_percent_of_the_mean_size": 4.4, "mean_absolute_difference_in_changes_between_members_as_percent_of_their_mean_size": 20.6}, "LDA against r²SCAN+rVV10": {"on_each_member's_sign": {"agree": 5, "disagree": 0}, "on_each_pair's_order": {"agree": 7, "disagree": 2, "too_close_to_tell": 1}, "mean_difference": 16.6, "mean_absolute_difference_as_percent_of_the_mean_size": 22.8, "mean_absolute_difference_in_changes_between_members_as_percent_of_their_mean_size": 98.9}}}, {"quantity": "the gap, in eV", "methods_and_checks": [{"for": ["n = 0"], "about": "DFT in VASP at 0 K, in small ordered cells, from structures that the learned potential PET-MAD proposed. Each functional has its own relaxations, but for the hybrids and any G₀W₀, which are on the r²SCAN+rVV10 structures. Of the checks against measurements that bear on such cells, HSE06 passed 1 and missed none, as the members' records say."}, {"for": ["n = 1 in 8 formula units, Sr₇PbTi₈O₂₄", "n = 2 in 8 formula units, Sr₆Pb₂Ti₈O₂₄", "n = 4 in 8 formula units, Sr₄Pb₄Ti₈O₂₄", "n = 6 in 8 formula units, Sr₂Pb₆Ti₈O₂₄"], "about": "DFT in VASP at 0 K, in small ordered cells, from structures that the learned potential PET-MAD proposed. Each functional has its own relaxations, but for the hybrids and any G₀W₀, which are on the r²SCAN+rVV10 structures. Of the checks against measurements that bear on such cells, HSE06 passed 1 and missed none, as the members' records say. A doped cell is one arrangement in one shape of cell, either of which can decide the sign of a change."}], "members": [{"member": "n = 0", "note": "Its own record lists a doubt.", "r²SCAN+rVV10": 2.38, "PBEsol": 2.12, "LDA": 1.98, "HSE06": 3.49, "dielectric-dependent hybrid": 3.42}, {"member": "n = 1 in 8 formula units, Sr₇PbTi₈O₂₄", "note": "Its own record lists a doubt.", "r²SCAN+rVV10": 2.48, "PBEsol": 2.16, "LDA": 2.06, "HSE06": 3.59, "dielectric-dependent hybrid": 3.5}, {"member": "n = 2 in 8 formula units, Sr₆Pb₂Ti₈O₂₄", "note": "As the cell repeats, its added Pb atoms form endless rows of sites under 4 Å apart. Its own record lists a doubt.", "r²SCAN+rVV10": 2.45, "PBEsol": 2.11, "LDA": 2.02, "HSE06": 3.56, "dielectric-dependent hybrid": 3.44}, {"member": "n = 4 in 8 formula units, Sr₄Pb₄Ti₈O₂₄", "note": "As the cell repeats, its added Pb atoms form an endless network of sites under 4 Å apart. Its own record lists a doubt.", "r²SCAN+rVV10": 2.21, "PBEsol": 1.86, "LDA": 1.71, "HSE06": 3.1, "dielectric-dependent hybrid": 3.05}, {"member": "n = 6 in 8 formula units, Sr₂Pb₆Ti₈O₂₄", "note": "As the cell repeats, its remaining Sr atoms form endless rows of sites under 4 Å apart. Its own record lists a doubt.", "r²SCAN+rVV10": 1.98, "PBEsol": 1.62, "LDA": 1.48, "HSE06": 2.86, "dielectric-dependent hybrid": 2.77}], "agreement": {"margin": 0.02, "all methods": {"on_each_member's_sign": {"agree": 5, "disagree": 0}, "on_each_pair's_order": {"agree": 9, "disagree": 0, "too_close_to_tell": 1}}, "PBEsol against r²SCAN+rVV10": {"on_each_member's_sign": {"agree": 5, "disagree": 0}, "on_each_pair's_order": {"agree": 9, "disagree": 0, "too_close_to_tell": 1}, "mean_difference": -0.326, "mean_absolute_difference_as_percent_of_the_mean_size": 14.2, "mean_absolute_difference_in_changes_between_members_as_percent_of_their_mean_size": 18.5}, "LDA against r²SCAN+rVV10": {"on_each_member's_sign": {"agree": 5, "disagree": 0}, "on_each_pair's_order": {"agree": 10, "disagree": 0}, "mean_difference": -0.45, "mean_absolute_difference_as_percent_of_the_mean_size": 19.6, "mean_absolute_difference_in_changes_between_members_as_percent_of_their_mean_size": 22.6}, "HSE06 against r²SCAN+rVV10": {"on_each_member's_sign": {"agree": 5, "disagree": 0}, "on_each_pair's_order": {"agree": 10, "disagree": 0}, "mean_difference": 1.02, "mean_absolute_difference_as_percent_of_the_mean_size": 44.3, "mean_absolute_difference_in_changes_between_members_as_percent_of_their_mean_size": 54.8}, "dielectric-dependent hybrid against r²SCAN+rVV10": {"on_each_member's_sign": {"agree": 5, "disagree": 0}, "on_each_pair's_order": {"agree": 9, "disagree": 0, "too_close_to_tell": 1}, "mean_difference": 0.936, "mean_absolute_difference_as_percent_of_the_mean_size": 40.7, "mean_absolute_difference_in_changes_between_members_as_percent_of_their_mean_size": 54.8}}}]}